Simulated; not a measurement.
{"formula": "Ba8PdZn2", "space_group": "C2/m", "property": "magnetic ground state among collinear orders", "method": {"name": "r²SCAN+rVV10", "program": "dft", "known_error": "On metals with no moment on V to Ni or in an f shell in our tests, it told rightly whether a magnet has a net moment or is an antiferromagnet in 4 of 7, gave moments to 7 of 18 that have no magnetic order, and made weak magnets' moments several times too large. Its competing phases and elements may have used any of our builds. Put on one zero, their energies agreed within 0.13 meV per atom in nine of ten, but about one magnetic run in fifty ended in another state."}, "notes": ["The moments are spins alone, and a site's is that within a sphere whose radius is about 0.4 of its atom's shortest bond.", "A label such as Ba1 counts that element's sites, in the structure's order.", "The polarisation is averaged over about 0.1 eV, and is negative since it favours the spin of the negative moments.", "r²SCAN+rVV10 can give a metal moments that are too large, or that the real one lacks, and can choose the wrong order."], "caution": "Some of these results are doubtful; see the notes after them.", "values": {"magnetic_order": "ferrimagnetic", "kind_of_order_is_decided_in_this_method": false, "net_moment_μB_per_formula_unit": 0.03, "magnetisation_T": 0.001, "site_moments_μB": {"Ba1": -0.03, "Ba2": -0.04, "Zn": 0.07}, "spin_polarisation_at_fermi_level_percent": -25, "list_of_orders": [{"order": "weak moments", "energy_meV_per_magnetic_atom": 0}, {"order": "parallel spins", "energy_meV_per_magnetic_atom": 9.3}, {"order": "weak moments with another filling of the orbitals", "energy_meV_per_magnetic_atom": 22}, {"order": "no moments", "energy_meV_per_magnetic_atom": 151}]}, "structure": {"cell": {"a": 15.651, "b": 8.398, "c": 8.474, "beta": 90.55}, "sites": [["Ba", "4i", 0.1972, 0, 0.1057], ["Ba", "4i", 0.2918, 0, 0.594], ["Ba", "8j", 0.0378, 0.2511, 0.7477], ["Pd", "2a", 0, 0, 0], ["Zn", "4i", 0.0878, 0, 0.4569]], "relaxed_in": "r²SCAN+rVV10", "starting_structure": "a calculated one from the Alexandria database"}, "ground_state": {"method": "r²SCAN+rVV10", "program": "dft", "energy_above_hull_meV_per_atom": 63}, "notes_on_the_results": {"notes": ["By their coarse meshes of k-points, the list's energies can be several meV off.", "The magnetic order is undecided, since a rougher run with opposed spins, which are slight within the atomic spheres, ended near or below parallel spins and wasn't followed up. The values are for the lowest of the other states. The sites' moments are largely cancelled by an opposed spin that is spread over the other atoms and between them.", "This is the lowest state, but for one that is told of below, found from seven collinear starts. The list's distances and energies, per Zn, are from rougher runs with fewer k-points, on the structure relaxed from parallel spins. With the two compared states relaxed and with the full k-points, the best other state whose large spins aren't parallel, which has no moments, lies 120 meV per Zn higher. One rougher run, whose opposed spins are slight within the atomic spheres, ended 8.9 meV per Zn below parallel spins, and isn't counted among the other states. So parallel spins may lead by less or not at all."]}}